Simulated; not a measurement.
{"formula": "Ca5Rh2Ag2", "space_group": "Cmce", "property": "optical response and colour of a metal", "method": {"name": "r²SCAN", "program": "dft", "known_error": "In our tests on 21 metals, its reflectance near 633 nm missed the measured one by 4 percentage points in the median, but by 19 to 28 in copper, TiN and AuAl₂, and in an earlier test by 38 in VN."}, "notes": ["The spectrum is that of independent particles, without local fields or spin–orbit coupling. The free electrons' damping isn't calculated, but taken as 0.1 eV. The transitions between bands are smeared by 0.1 eV, and their lifetimes, which would smooth peaks and dips, are left out.", "A reflectance is a flat surface's at normal incidence, and the colour is that of its mirror reflection in daylight. They and ε are means over polarisations. The film is free-standing and has that mean ε, and the sunlight is AM1.5G. The sphere is far smaller than the wavelength, and a value for a range is a mean over photon energy.", "r²SCAN puts the filled d bands of Ag too high, so any transitions from them begin too low, in a true metal by some tenths of an eV.", "The lowest plasmon is taken as the first energy at which ε₁ rises through zero with an ε₂ under 2, or under 5 if that zero is sharp. The strongest peak of energy loss can lie far higher. Over 8 eV ε₁ often grazes zero, so the plasmon can be many eV wide, and another zero could have counted. Its energy hasn't been tested against measurement."], "values": {"unscreened_plasma_energy_of_free_electrons_eV": 2.39, "least_unscreened_plasma_energy_over_polarisations_eV": 2.28, "polarisation_of_plasmon_and_onset": "along a", "lowest_plasmon_eV": 9.37, "interband_onset_eV": null, "reflectance_percent": {"450 nm": 51, "550 nm": 51, "633 nm": 55, "650 nm": 55}, "permittivity_at_633_nm": {"ε1": -3.9, "ε2": 15}, "interband_ε2": {"0.5 eV": 66, "0.75 eV": 53, "1 eV": 32, "1.25 eV": 21, "1.5 eV": 16, "2 eV": 14, "3 eV": 8.4, "5 eV": 2.4}, "plasmonic_quality_−ε1/ε2_at_633_nm": 0.27, "colour_CIELAB": {"L*": 77, "a*": 3, "b*": 1, "C*": 3}, "sunlight_absorbed_by_an_opaque_piece_percent": 42, "daylight_through_a_10_nm_film_percent": 34, "width_of_hyperbolic_range_eV": 0.0, "absorption_of_a_small_sphere_in_water_um2_per_um3": {"400 to 700 nm": 24, "700 to 1350 nm": 7.3}, "mean_interband_ε2_from_800_to_2500_nm": 36}, "structure": {"cell": {"a": 15.667, "b": 7.663, "c": 7.63}, "sites": [["Ca", "4a", 0, 0, 0], ["Ca", "16g", 0.126, 0.1745, 0.328], ["Rh", "8f", 0, 0.121, 0.6196], ["Ag", "8d", 0.2134, 0, 0]], "relaxed_in": "r²SCAN", "starting_structure": "a calculated one from the Alexandria database"}, "ground_state": {"method": "r²SCAN", "program": "dft", "energy_above_hull_meV_per_atom": 60, "magnetic_order": "none"}, "notes_on_the_results": {"notes": ["The free electrons' plasma energy is 2.39 eV (2.5 along a, 2.3 along b and 2.3 along c). The plasmon is given for light polarised along a, where the crystal conducts best. That polarisation's ε₁ first rises through zero at 5.45 eV, but with an ε₂ of 2.7 that is too damped to count as a plasmon. With such a loss a zero counts only if its width is under a fifth of its energy, and this one's width is more than that energy. The lowest zero that is sharp, or has little loss, is the plasmon at 9.37 eV.", "For light polarised along a, the ε₂ of the transitions between bands is already over 1 at 0.3 eV, the lowest energy that is looked at, so no onset is given. A clear window, in which it stays under 1 just above the plasmon, is looked for only where the plasmon lies under 5 eV.", "At 633 nm, depending on the polarisation, it reflects 55% along a, 53% along b and 56% along c, a contrast of 2 points by the unrounded values.", "Between 0.5 and 5 eV, a small sphere of it in water absorbs with its most prominent peak at 4.60 eV, where its cross-section for each volume is 131 μm² per μm³ and ε is −2.0 + 2.9i for the polarisation that absorbs most. The sphere's plasmon needs ε₁ near −3.5 and a small ε₂.", "From 0.35 eV to 0.59 eV, ε₁ is negative for one polarisation and positive for another, and that is the widest of several such stretches. But to count as hyperbolic it has to be larger in size than ε₂ in both, and no such range is 0.05 eV wide. Within that stretch it comes nearest at 0.44 eV, where ε is −13 + 69i along a, 10 + 77i along b and −5.6 + 80i along c."]}, "run_times": {"this_property": ["r²SCAN single point with independent-particle optics (18 atoms, 128 k-points, 64-point k-mesh for the optics, 320 bands, k·p interpolation between the k-points): 1.9 min on 16 vCPUs (Intel Xeon)."]}}